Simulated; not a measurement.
{"formula": "Ti2Pd9Zn", "space_group": "P4/mmm", "property": "plasma frequency and Fermi velocity", "method": {"name": "r²SCAN", "program": "The DFT code and BoltzTraP2 26.3.1", "known_error": "In our tests on 28 metals, its plasma frequencies missed the measured ones by 13% in the median and were mostly too high, most of all in the magnets Fe and FeSn, at 1.7 and 2.6 times the measured."}, "notes": ["BoltzTraP2 interpolated the bands from 1836 irreducible k-points. The sums over the Fermi surface are at 300 K, without spin–orbit coupling. The plasma frequency is Drude's, unscreened. All electrons are taken to have one mean free path λ, which isn't calculated. Correlations that make electrons heavier are left out."], "structure": {"cell": {"a": 3.902, "c": 11.592}, "sites": [["Ti", "2g", 0, 0, 0.3263], ["Pd", "1c", 0.5, 0.5, 0], ["Pd", "2e", 0, 0.5, 0.5], ["Pd", "2h", 0.5, 0.5, 0.335], ["Pd", "4i", 0, 0.5, 0.1693], ["Zn", "1a", 0, 0, 0]], "relaxed_in": "r²SCAN", "starting_structure": "a calculated one from the Alexandria database"}, "values": {"plasma_frequency_eV": 3.39, "rms_fermi_velocity_1e5_m_per_s": 3.39, "resistivity_times_mean_free_path_1e-16_ohm_m2": 16.5, "lowest_plasma_frequency_eV": 2.47, "highest_plasma_frequency_eV": 3.77, "resistivity_times_mean_free_path_along_best_axis_1e-16_ohm_m2": 14.1, "resistivity_times_mean_free_path_along_worst_axis_1e-16_ohm_m2": 25.3}, "ground_state": {"method": "r²SCAN", "program": "dft", "energy_above_hull_meV_per_atom": 3, "magnetic_order": "none"}, "notes_on_the_results": {"notes": ["The plasma frequency is 3.77 eV in the ab plane and 2.47 along c, with a root mean square of 3.39. On their own k-mesh, these sums have 0.56 states per eV and atom at the Fermi level.", "The resistivity times λ is 14.1 × 10⁻¹⁶ Ω m² in the ab plane and 25.3 along c, with a harmonic mean of 16.5."]}, "run_times": {"this_property": ["r²SCAN single point with band energies (12 atoms, 256 k-points, bands at 56 k-points): 21 s on 4 vCPUs (AMD EPYC).", "r²SCAN single point with band energies, 10 runs (12 atoms, 256 k-points): from 11 s (bands at 126 k-points) to 28 s (bands at 320 k-points) on 16 vCPUs (AMD EPYC), summing to 3.4 min.", "BoltzTraP2, band interpolation and Boltzmann transport, 5 runs (12 atoms, 9 bands): from 4 s (56 irreducible k-points) to 31 s (1,836 irreducible k-points) on 4 vCPUs (AMD EPYC), summing to 54 s.", "Together these used 60 vCPU-minutes."]}}